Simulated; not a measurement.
{"formula": "NaLi3SiO4", "space_group": "I4_1/a", "property": "point defect", "of": {"defect": "Si on Li's site", "site": ["Li", "16f", 0.03, 0.0895, 0.5632]}, "method": {"name": "r²SCAN supercell at one k-point, searched from several starting structures in PBEsol, relaxed in VASP, given its energies by single points in our DFT code, corrected for its size, and set against HSE06's band edges", "program": "VASP 6.6.1 for the supercells' structures, with our DFT code for their energies, our DFT code for the band edges and the permittivity, and pydefect 0.10.1 for the correction", "known_error": "This sort of defect wasn't checked systematically, but donors' levels deeper than 0.1 eV were 0.4 eV from measured ones on average, and anion vacancies' 0.6 eV; formation energies were 0.5 eV off for Schottky and Frenkel pairs, nearly all in halides, and a like calculation of neutral oxygen vacancies was 0.8 eV off. All those tests but the oxygen vacancies' had VASP's energies for the supercells, and not our DFT code's. The cells weren't relaxed again in our DFT code, which would usually change the energies only slightly. A capture's relaxation and emission peak are more sensitive to that."}, "notes": ["The remaining notes are on the crystal's structure and ground state.", "The gap in r²SCAN is typically 20 to 30% too narrow, by our tests."], "caution": "Some of these results are doubtful; see the notes after them.", "values": {"host_band_gap_eV": 6.47, "stable_charges": [3, 1], "further_charges_may_be_stable": true, "transition_levels": [{"charges": "+3/+1", "above_valence_band_eV": 4.01, "below_conduction_band_eV": 2.47}], "formation_energy_with_fermi_level_at_valence_band_top_eV": {"+3": -8.47, "+2": -4.06, "+1": -0.46}, "formation_energy_with_fermi_level_in_mid_gap_eV": 1.24, "growth_for_these_energies": {"favours_the_defect": "most", "chemical_potentials_from_elements_at_0_K_eV": {"Si": 0.0, "Li": -0.95}, "in_equilibrium_with": ["elemental Si", "solid Li₂SiO₃ from the Materials Project", "solid Na₂SiO₃ from the Materials Project"]}, "opposite_growth": {"chemical_potentials_from_elements_at_0_K_eV": {"Si": -9.22, "Li": -2.42}, "in_equilibrium_with": ["O₂ gas at 1000 K and 1 bar", "solid Na₄SiO₄ from the Materials Project", "solid Li₂O from the Materials Project"], "adds_to_formation_energy_eV": 7.75}, "capture_of_a_carrier": {"charge_before": 1, "captures": "hole", "zero_phonon_line_eV": 3.6, "relaxation_energy_eV": 2.06, "mean_phonon_energy_meV": 62, "huang_rhys_factor": 33.1, "classical_barrier_to_nonradiative_capture_eV": 0.29, "emission_peak_if_radiative_eV": 1.54, "emission_width_at_300_K_eV": 0.92}}, "structure": {"origin_choice": 2, "cell": {"a": 10.731, "c": 12.571}, "sites": [["Na", "16f", 0.2214, 0.0136, 0.4046], ["Li", "16f", 0.0003, 0.385, 0.3212], ["Li", "16f", 0.0201, 0.092, 0.056], ["Li", "16f", 0.03, 0.0895, 0.5632], ["Si", "16f", 0.0383, 0.0691, 0.8054], ["O", "16f", 0.0397, 0.3982, 0.9138], ["O", "16f", 0.0519, 0.4234, 0.7009], ["O", "16f", 0.0829, 0.4235, 0.1834], ["O", "16f", 0.0951, 0.4138, 0.453]], "relaxed_in": "r²SCAN", "starting_structure": "a measured one from the Crystallography Open Database"}, "ground_state": {"method": "r²SCAN", "program": "our DFT code", "energy_above_hull_meV_per_atom": 0, "magnetic_order": "none"}, "notes_on_the_results": {"notes": ["Charges from +3 to +1 were calculated, in a supercell of 72 atoms whose images lie 9.9 Å apart. There, at one mean-value k-point, away from Γ, VASP relaxed 13 defect structures with PBEsol, and then, with r²SCAN, the best at each charge that the defect held. A relaxation stops, often at its first step in the second functional, once it is predicted to gain under 4 meV more in the first or 8 meV in the second, and that gain is counted. One that runs out of steps may have up to 50 meV left. The size correction (after Kumagai and Oba) uses a static permittivity of 7.4 to 8.1 by axis. Of three sites it is on the one that is lowest at a charge of +3, by 0.67 and 0.90 eV in PBEsol. Its other charges were started only there, and on another site its levels may differ.", "Aligned by the mean electrostatic potential, HSE06's valence-band top lies 0.82 eV below r²SCAN's, and its conduction-band bottom 0.20 eV above r²SCAN's, whose gap is 5.46 eV with the supercell's settings. Unless it is said below, a deep level stays put while those edges move, so its depth changes by that edge's shift.", "The formation energies and levels are from single points in our DFT code with r²SCAN, at the same k-point, on the structures that VASP relaxed: the perfect cell's and the defect's at charges of +3, +2 and +1. The elements' energies are our DFT code's too, as the chemical potentials are. The structures, the spins, the orbitals that decide which states count, the band masses and the relaxation that follows a capture are VASP's. So are r²SCAN's own gap and band edges above, and the energy by which the perfect crystal traps a carrier, which therefore compares only roughly with the energies here.", "The level (+3/+1) takes more than one electron at once (negative U), and there the charge +2 lies 0.40 eV higher. It isn't known whether the defect can turn negative.", "At a charge of +3, it has 4 O at 1.63 Å, where Li had 4 O at 1.93 to 2.02 Å. At a charge of +1, it has 3 O at 1.73 to 1.79 Å, where Li had 4 O at 1.93 to 2.02 Å (of which 1 O is now 2.40 Å away), and lies 0.4 Å off the site, and one O atom has moved 1.0 Å off its site.", "At a charge of +1 the defect can capture a hole from the valence-band top, which frees 3.60 eV. The atoms then move, by 3.8 amu^½ Å in mass-weighted distance, and give 2.06 eV to phonons, so the emission peaks at 1.54 eV. Of that relaxation, 0.55 eV is the correction for the cell's size, mostly for the ions' polarisation beyond it. The motion and its forces are only those within the cell. By the forces that set off that motion, the phonons' mean energy is 62 meV, and so the Huang–Rhys factor is 33. That makes the band 0.84 eV wide at half its height in the cold, and 0.92 eV at 300 K. The two states' parabolas cross 0.29 eV up, which is the classical barrier to capture without light. Any error in HSE06's gap passes into these energies. This capture is at the level (+2/+1), 3.60 eV above the valence-band top and 2.87 eV below the conduction-band bottom. That isn't among the levels above, since the state at a charge of +2 misses being stable by 0.40 eV where it comes nearest. In that state, with one unpaired electron and 79% of the atoms' spin on one Si and two O, it has 4 O at 1.71 to 1.81 Å, where Li had 4 O at 1.93 to 2.02 Å, and lies 0.3 Å off the site, and one O atom has moved 0.7 Å off its site. Stiff modes rule the phonons' mean energy, so the Huang–Rhys factor is a lower bound. The hole is taken from its band's edge, though by this method it first traps itself in this crystal, by 0.95 eV, which would lower the zero-phonon line by as much. In our tests in GaN, this method's emission peaks were 0.15 to 0.9 eV too low.", "These further numbers aren't settled. With a calculated band mass of 0.56 free-electron masses, a hydrogen-like model would bind the electron at a charge of 0 by roughly 0.13 eV.", "No charge more negative than +1 was calculated. The defect may rearrange again to take more carriers, so which of those are stable isn't known.", "These numbers aren't settled, and are only for information. With the Fermi level at the valence-band top, the formation energy came out at 5.89 eV or less at a charge of 0. A bound isn't a run's energy, but that of the next charge with a weakly bound carrier added.", "O₂ is taken as no richer than at 1000 K and 1 bar, and all else is at 0 K. With the Fermi level less than 2.82 eV above the valence-band top its energy is below zero, so it would form until it had pushed the Fermi level back.", "The size correction reaches 3.1 eV, so the energy at a charge of +3 and +2 is less sure. Only the nearest neighbours are listed, so longer bonds may be left out. HSE06 often makes so wide a gap too narrow, by a few tenths of an eV or, in the widest, by over 2 eV, so levels may lie further from one edge or both than is given, and one just inside the true gap may be missed. The edges' error also passes into the formation energies of charged states, and of those with a shallow or localised carrier."]}, "run_times": {"this_property": ["Our DFT code, r²SCAN single point (72 atoms, 16 k-points): 7 s on 16 vCPUs (AMD EPYC).", "Our DFT code, HSE06 single point with band energies (72 atoms, 2×2×2 k-mesh, bands at 2 k-points): 4.9 min on 16 vCPUs (AMD EPYC).", "Our DFT code, r²SCAN single point with band energies (72 atoms, 3×3×3 k-mesh, bands at 4 k-points): 11 s on 16 vCPUs (AMD EPYC).", "Our DFT code, r²SCAN DFPT Γ-point phonons, permittivity and Born charges with their ground state (72 atoms, 16 k-points, further k-points of its own for the field's response): 4.5 min on 16 vCPUs (AMD EPYC).", "pydefect, finite-size charge corrections, 18 runs: 2 to 4 s each on 4 vCPUs (AMD EPYC), summing to 52 s.", "Our DFT code, r²SCAN single point, 4 runs (72 atoms, 1 k-point): from 16 s (charged cell) to 32 s (spin-polarised, charged cell) on 4 vCPUs (Intel Xeon), summing to 93 s.", "Its runs, timed or not, include those on the perfect crystal, and any on an element, but not those behind its hull of competing phases."]}}